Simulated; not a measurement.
{"formula": "Li12Mg3Si4", "space_group": "I-43d", "property": "orbital make-up of the electronic states", "method": {"name": "r²SCAN, with Löwdin's projections of the states", "program": "our DFT code", "known_error": "In our tests on 61 crystals, our DFT code and VASP agreed within 0.05 eV on a centre and 1 point on a share nine times in ten, but another choice of orbitals often changes a share by 10 to 60% of itself, and typically moves a centre by 0.1 eV, or by 0.3 for an early metal's d and 0.7 for a metal's p."}, "notes": ["Our DFT code projects the states on free atoms' orbitals, made orthogonal by Löwdin's method, and our own script averages over energy, so counts and shares are approximate.", "A shell's centre is the mean energy of the middle 80% of its filled states, over all its element's atoms, and its marks are the means around their 10% and 90% points. Its count includes its share of the bonds, so a formally empty shell has one too.", "Energies are from the Fermi level, and states are counted down to −17 eV. A shell may have gaps between its marks, so its centre is a mean and needn't be a level. Weight in a distant band can pull a mark far out, and the centre too.", "Densities of states are of both spins, and are converged to about 5%, except beside narrow peaks and in dips. Those at the Fermi level are averaged over about 0.1 eV, so beside a steep edge they take in its tail."], "caution": "Some of these results are doubtful; see the notes after them.", "values": {"filled_shells": {"Si 3p": {"electrons_per_atom": 4.3, "centre_eV": -2.28, "lower_mark_eV": -3.9, "upper_mark_eV": -1.2}}, "states_at_the_fermi_level_per_eV_per_atom": 0.084, "mean_states_per_eV_per_atom_in_ranges_from_the_fermi_level": {"−1.5 to 0 eV": 0.2, "−0.3 to 0 eV": 0.19, "0 to 0.3 eV": 0.046, "0 to 1.5 eV": 0.21}, "shares_at_the_fermi_level_percent": {"Si 3p": 23, "the rest": 77}, "states_at_the_fermi_level_per_eV_per_atom_of_its_element": {"Si 3p": 0.094}}, "structure": {"cell": {"a": 10.675}, "sites": [["Li", "48e", 0.0371, 0.3799, 0.1499], ["Mg", "12a", 0.375, 0, 0.25], ["Si", "16c", 0.2036, 0.2036, 0.2036]], "relaxed_in": "r²SCAN", "starting_structure": "a measured one from the Crystallography Open Database"}, "ground_state": {"method": "r²SCAN", "program": "our DFT code", "energy_above_hull_meV_per_atom": 18, "magnetic_order": "none"}, "notes_on_the_results": {"notes": ["Within 1.5 eV of the Fermi level the density of states, per eV and atom and averaged over about 0.1 eV, is highest (0.52) at the lower end of that range. Unaveraged, it is under 0.002, as in a gap or a very light band, from about −0.86 to −0.61 eV.", "The rest of the states lies in shells that aren't named, such as most elements' outer s, or in no orbital, as between the atoms. At the Fermi level it is so large that the named shells are a poor description. Most metals' empty p shells aren't projected on, so their neighbours' counts and shares take in part of that weight."]}, "run_times": {"this_property": ["Our DFT code, r²SCAN single point with density of states (38 atoms, 5×5×5 k-mesh, 9×9×9 k-mesh for the density of states): 38 s on 16 vCPUs (AMD EPYC)."]}}